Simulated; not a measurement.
{"formula": "AuSn3Te4", "space_group": "R3m", "property": "plasma frequency and Fermi velocity", "method": {"name": "r²SCAN+rVV10", "program": "The DFT code and BoltzTraP2 26.3.1", "known_error": "In our tests on 28 metals, its plasma frequencies missed the measured ones by 13% in the median and were mostly too high, most of all in the magnets Fe and FeSn, at 1.7 and 2.6 times the measured."}, "notes": ["BoltzTraP2 interpolated the bands from 228 irreducible k-points. The sums over the Fermi surface are at 300 K, without spin–orbit coupling. The plasma frequency is Drude's, unscreened. All electrons are taken to have one mean free path λ, which isn't calculated. Correlations that make electrons heavier are left out."], "values": {"plasma_frequency_eV": 2.25, "rms_fermi_velocity_1e5_m_per_s": 4.07, "resistivity_times_mean_free_path_1e-16_ohm_m2": 42.5, "lowest_plasma_frequency_eV": 1.81, "highest_plasma_frequency_eV": 2.44, "resistivity_times_mean_free_path_along_best_axis_1e-16_ohm_m2": 36.2, "resistivity_times_mean_free_path_along_worst_axis_1e-16_ohm_m2": 65.8}, "structure": {"cell": {"a": 4.353, "c": 45.352}, "sites": [["Au", "3a", 0, 0, 0], ["Sn", "3a", 0, 0, 0.1807], ["Sn", "3a", 0, 0, 0.5988], ["Sn", "3a", 0, 0, 0.7612], ["Te", "3a", 0, 0, 0.059], ["Te", "3a", 0, 0, 0.3083], ["Te", "3a", 0, 0, 0.4769], ["Te", "3a", 0, 0, 0.8936]], "relaxed_in": "r²SCAN+rVV10", "starting_structure": "a calculated one from the Alexandria database"}, "ground_state": {"method": "r²SCAN+rVV10", "program": "dft", "energy_above_hull_meV_per_atom": 47, "magnetic_order": "none"}, "notes_on_the_results": {"notes": ["The plasma frequency is 2.44 eV in the ab plane and 1.81 along c, with a root mean square of 2.25. On their own k-mesh, these sums have 0.36 states per eV and atom at the Fermi level.", "The resistivity times λ is 36.2 × 10⁻¹⁶ Ω m² in the ab plane and 65.8 along c, with a harmonic mean of 42.5."]}, "run_times": {"this_property": ["r²SCAN+rVV10 single point with band energies (8 atoms, 196 k-points, bands at 33 k-points): 17 s on 4 vCPUs (AMD EPYC).", "r²SCAN+rVV10 single point with band energies, 4 runs (8 atoms, 196 k-points): from 18 s (bands at 111 k-points) to 42 s (bands at 320 k-points) on 16 vCPUs (AMD EPYC), summing to 2.1 min.", "BoltzTraP2, band interpolation and Boltzmann transport, 3 runs (8 atoms, 4 bands): from 2 s (33 irreducible k-points) to 5 s (111 irreducible k-points) on 4 vCPUs (AMD EPYC), summing to 9 s.", "Together these used 35 vCPU-minutes."]}}